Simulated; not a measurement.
{"title": "Diffusion of Ta through Ni₂Si, by Ni vacancies", "series": ["Guests in Ni₂Si, on the Ni site", "Ta in silicides, on a metal's site"], "method": "Plane-wave PAW DFT in our DFT code, in a neutral periodic cell of the ideal crystal, of fixed size, at 0 K, with no zero-point energy or spin–orbit coupling. The learned potential PET-OMat-S 1.0 proposed starting structures, and gives none of the values. r²SCAN relaxed them with quicker settings: a 2×2×2 k-mesh, a smearing of 0.2 eV, coarser grids, larger cores for a host's late metals, and plane waves that fade out around 390 eV. r²SCAN's energies are single points at those structures, on a 7×7×6 mesh (interpolated from a coarser one) with that cutoff at 510 eV and a search for lower electronic and magnetic states, and are extrapolated from a smearing of 0.1 eV to none. PBEsol, RPBE and optB86b-vdW gave single points on the coarse mesh, with spin only where r²SCAN has moments and with those structures stretched to each one's own lattice, and take r²SCAN's correction for the mesh. Tantalum has 13 valence electrons.", "search": "The potential found 48 forms and tried 131 paths between them. r²SCAN then made 38 relaxations, screened the saddles that could matter by single points, and made 14 climbing-image elastic bands, from bent starts. No saddle's vibrations were calculated. The search allows one vacancy, within 4.6 Å of the guest, and at most one host atom on a wrong site, so it leaves out clusters of vacancies. This is diffusion through the perfect lattice, while in a real film grain boundaries are often much faster.", "definitions": "The migration barrier is the highest saddle of the lowest path found on which the guest can travel without end, over the defect's lowest form. The pair has to travel as a whole, so the vacancy must also get round the guest, or leave it and come back. A binding energy is positive where the two attract. The activation energies are the highest saddle over the lone guest on its site, with and without the cost of making the vacancy, and hold at low temperature while few guests are paired. But where a vacancy costs less than the binding energy, most guests on these sites are paired in equilibrium, so the one with equilibrium vacancies counts from the pair, and equals the migration barrier. Clusters aren't allowed for. A guest that prefers another sort of site has to pay that difference too. A removed host atom goes to a reservoir at either of two limits. Each is where the host meets that pure element (face-centred cubic Ni; diamond-cubic Si) or, if that comes first, where the other element's vacancies cost nothing. Each method has its own limits, which are named as in r²SCAN. These are outer bounds, which ignore antisites, the host's other compounds and any that the guest would form. A relaxation volume is by how much the defect would swell the crystal at a fixed shape (which the bulk modulus also assumes), and directions are on the conventional cell's three axes.", "known_errors": "Against measurements, the main method's activation energies with equilibrium vacancies, taken at a pure element's chemical potential or midway between the two and not at these records' narrower limits, were 51% off on average (2.25 eV, and at worst 101% too high, for Mo in MoSi₂) for 10 cases in TiC, ZrC, NbC, NiAl, MoSi₂, TiSi₂, CoSi₂ and TiN, and 9 were too high. That misses our mark for the values. The other functionals erred alike. The cell's size and the search's limits explain a part. The rest, which wasn't tested, is probably that real samples are off stoichiometry, and diffuse by clusters of defects or along boundaries. So diffusion in a real film may be many decades faster. The barrier wasn't checked apart from the other terms. In tests, a final mesh 1.6 times as dense moved 9 barriers by 0.01 eV on average (0.4% of their size, and 0.03 eV at most), and 21 vacancies' formation energies by 0.03 eV on average (1.4% of their size, and 0.13 eV at most). Cells of twice the size moved 14 barriers by 0.09 eV on average (3.0% of their size, and 0.39 eV at most), and 12 vacancies' formation energies by 0.07 eV on average (2.3% of their size, and 0.29 eV at most). VASP in our DFT code's place moved 7 barriers by 0.01 eV on average (0.3% of their size, and 0.02 eV at most), and 4 vacancies' formation energies by 0.01 eV on average (0.3% of their size, and 0.02 eV at most). The search can miss a lower path or form. Of 53 routes that a test searched again, twice as hard and with other potentials, 4 ended with a saddle or a resting form over 0.1 eV lower, and 2 with one that much higher, by up to 23% of the barrier. Binding energies are less sure in proportion. The denser mesh moved 7 of them by 0.03 eV on average (9% of their size, and 0.06 eV at most), and the larger cells moved 10 by 0.04 eV (10%, and 0.14 eV at most).", "host": {"name": "Ni₂Si", "structure": "Co₂Si type", "space_group": "Pnma (62)", "r²SCAN lattice constants, Å": [4.93, 3.698, 7.01], "r²SCAN bulk modulus, GPa": 219, "supercell": "96 sites, at least 10.19 Å from their images", "formation energy, eV per atom": {"r²SCAN": -0.53, "PBEsol": -0.62, "RPBE": -0.51, "optB86b-vdW": -0.54}, "r²SCAN mean Bader charges, e": {"Ni": -0.28, "Si": 0.56}, "r²SCAN chemical potentials, in eV from the pure elements'": {"Ni-rich": {"Ni": 0.0, "Si": -1.58}, "Si-rich": {"Ni": -0.79, "Si": 0.0}}}, "values": {"migration barrier, eV": {"r²SCAN": 1.8, "PBEsol": 1.78, "RPBE": 1.58, "optB86b-vdW": 1.69}, "vacancy's formation energy, eV": {"against pure Ni": {"r²SCAN": 1.15, "PBEsol": 1.26, "RPBE": 1.13, "optB86b-vdW": 1.16}, "Ni-rich": {"r²SCAN": 1.15, "PBEsol": 1.26, "RPBE": 1.13, "optB86b-vdW": 1.16}, "Si-rich": {"r²SCAN": 0.36, "PBEsol": 0.32, "RPBE": 0.36, "optB86b-vdW": 0.36}}, "activation energy with equilibrium vacancies, eV": {"Ni-rich": {"r²SCAN": 2.66, "PBEsol": 2.73, "RPBE": 2.49, "optB86b-vdW": 2.61}, "Si-rich": {"r²SCAN": 1.86, "PBEsol": 1.79, "RPBE": 1.71, "optB86b-vdW": 1.8}}, "binding energy of the lowest pair, eV": {"r²SCAN": 0.3, "PBEsol": 0.31, "RPBE": 0.23, "optB86b-vdW": 0.25}, "activation energy at a fixed concentration of vacancies, eV": {"r²SCAN": 1.5, "PBEsol": 1.47, "RPBE": 1.35, "optB86b-vdW": 1.44}, "the path's highest hop that moves the guest": {"in which": "the guest moves 2.1 Å", "its top over the lowest pair, eV": {"r²SCAN": 1.45, "PBEsol": 1.4, "RPBE": 1.36, "optB86b-vdW": 1.43}}, "directions": "That barrier is for travel along [0 1 0] or any equivalent. A vacancy that goes further than 4.6 Å from the guest wasn't tried, and might open more directions at that barrier.", "migration barrier in all three dimensions (an upper bound), eV": {"r²SCAN": 2.23, "PBEsol": 2.09, "RPBE": 2.06, "optB86b-vdW": 2.13}, "agreement": "r²SCAN, PBEsol, RPBE and optB86b-vdW put the migration barrier from 1.58 to 1.80 eV, a spread of 12% of r²SCAN's value."}, "rates": {"about": "Each is log₁₀ of a rate in s⁻¹, as ν exp(−E/kT) with that functional's energy. ν is 3.6 THz, the frequency in a sine-shaped well of the limiting hop's r²SCAN height, length and mass. That leaves out the entropy and the number of equivalent hops, which can add two or more decades, and an error of 0.1 eV is 0.75 decades at 400 °C.", "one pair's passages over the highest saddle": {"100 °C": {"r²SCAN": -11.7, "PBEsol": -11.5, "RPBE": -8.8, "optB86b-vdW": -10.3}, "400 °C": {"r²SCAN": -0.9, "PBEsol": -0.8, "RPBE": 0.7, "optB86b-vdW": -0.1}, "800 °C": {"r²SCAN": 4.1, "PBEsol": 4.2, "RPBE": 5.1, "optB86b-vdW": 4.6}}}, "the lowest form, in r²SCAN": {"form": "The guest is on a site of Ni, 0.13 Å from its centre. Empty site: Ni (4.0 Å from the guest).", "guest's nearest atoms' distances, Å": {"Si": [2.54, 2.56, 2.61, 2.62, 2.69], "Ni": [2.6, 2.64, 2.65, 2.65, 2.65, 2.68, 2.69, 2.78, 3.13, 3.28]}, "guest's Bader charge, e": 1.26, "guest's Bader volume, Å³": 12.5, "guest's moment, μB": 0.0, "relaxation volume, Å³": 4.8, "atoms around the guest (x y z from it, Å)": "Si -1.48 2.00 -0.54; Si 1.07 0.07 -2.33; Ni 1.64 -1.77 -0.97; Si 1.27 -1.83 1.37; Si -1.78 -1.83 -0.61; Ni 1.57 1.91 -0.94; Ni 2.55 0.06 0.71; Ni -2.55 0.07 0.71; Ni 0.67 0.06 2.56; Ni -1.10 -1.77 1.69; Si 1.27 1.94 1.37; Ni -2.03 0.13 -1.77; Ni -1.05 1.91 1.73; Ni -0.42 -1.70 -2.59; Ni -0.40 1.87 -2.66; Si -1.60 0.06 2.95; Ni -0.02 -3.42 0.00"}, "the highest saddle, in r²SCAN": {"on a hop in which": "an atom of Ni moves 2.53 Å", "that atom's nearest atoms' distances, Å": {"Si": [2.19, 2.19, 2.23], "Ni": [2.53, 2.7, 2.73, 2.75]}, "guest's nearest atoms' distances, Å": {"Si": [2.48, 2.5, 2.54, 2.57, 2.7], "Ni": [2.53, 2.54, 2.64, 2.67, 2.67, 2.73, 2.8, 2.92]}, "guest's Bader charge, e": 1.09, "guest's Bader volume, Å³": 12.9, "guest's moment, μB": 0.0, "relaxation volume, Å³": 9.3, "atoms around the guest (x y z from it, Å)": "Si -0.05 0.01 2.48; Si 0.60 -1.91 -1.50; Ni 1.37 1.95 0.88; Si 0.33 2.02 -1.51; Ni 1.37 -1.92 0.96; Si -2.56 0.00 0.20; Ni -0.64 0.00 -2.56; Ni -1.13 1.89 1.50; Ni -1.11 -1.90 1.52; Si 2.67 -0.01 0.39; Ni -1.75 -1.84 -0.98; Ni -1.85 1.86 -0.96; Ni 2.29 1.04 -1.49; Ni 2.30 0.03 2.55"}, "path": {"about": "Energies here are r²SCAN's with the quicker settings, over form A, which is the lowest with the final ones. These hops can be repeated without end, and each round advances the guest by 3.7 Å along [0 1 0] on average.", "forms": {"A": {"energy, eV": 0.0, "form": "The guest is on a site of Ni, 0.13 Å from its centre. Empty site: Ni (4.0 Å from the guest)."}, "B": {"energy, eV": 0.1, "form": "The guest is on a site of Ni, 0.11 Å from its centre. Empty site: Ni (3.5 Å from the guest)."}, "C": {"energy, eV": 0.23, "form": "The guest is on a site of Ni, 0.16 Å from its centre. Empty site: Ni (2.4 Å from the guest)."}, "D": {"energy, eV": 0.24, "form": "The guest is on a site of Ni, 0.11 Å from its centre. Empty site: Ni (4.6 Å from the guest)."}, "E": {"energy, eV": 0.31, "form": "The guest is on a site of Ni, 0.1 Å from its centre. Empty site: Ni (4.4 Å from the guest)."}, "F": {"energy, eV": 0.3, "form": "The guest is on a site of Ni, 0.18 Å from its centre. Empty site: Ni (2.4 Å from the guest)."}, "G": {"energy, eV": 0.86, "form": "The guest is on a site of Ni, 0.33 Å from its centre. Empty site: Ni (2.3 Å from the guest)."}, "H": {"energy, eV": 0.82, "form": "The guest is on a site of Ni, 0.18 Å from its centre. Empty site: Ni (3.9 Å from the guest)."}, "I": {"energy, eV": 1.14, "form": "The guest is on a site of Ni, 0.19 Å from its centre. Empty site: Ni (2.8 Å from the guest)."}}, "hops": [{"from": "B", "to": "C", "in which": "an atom of Ni moves 2.33 Å", "top, eV": 1.11}, {"from": "C", "to": "D", "in which": "an atom of Ni moves 2.46 Å", "top, eV": 1.07}, {"from": "D", "to": "E", "in which": "an atom of Ni moves 2.55 Å", "top, eV": 1.38}, {"from": "E", "to": "F", "in which": "an atom of Ni moves 2.68 Å", "top, eV": 1.61}, {"from": "F", "to": "G", "in which": "the guest moves 2.1 Å", "top, eV": 1.45}, {"from": "G", "to": "H", "in which": "an atom of Ni moves 2.71 Å", "top, eV": 1.74}, {"from": "H", "to": "I", "in which": "an atom of Ni moves 2.53 Å", "top, eV": 1.84}, {"from": "I", "to": "H", "in which": "an atom of Ni moves 2.53 Å", "top, eV": 1.84}, {"from": "H", "to": "G", "in which": "an atom of Ni moves 2.71 Å", "top, eV": 1.74}, {"from": "G", "to": "F", "in which": "the guest moves 2.1 Å", "top, eV": 1.45}, {"from": "F", "to": "E", "in which": "an atom of Ni moves 2.68 Å", "top, eV": 1.61}, {"from": "E", "to": "D", "in which": "an atom of Ni moves 2.55 Å", "top, eV": 1.38}, {"from": "D", "to": "C", "in which": "an atom of Ni moves 2.46 Å", "top, eV": 1.07}, {"from": "C", "to": "B", "in which": "an atom of Ni moves 2.33 Å", "top, eV": 1.11}]}, "run_times": ["r²SCAN relaxation of the perfect supercell, in our DFT code (96 atoms): 31 s on 16 vCPUs (AMD EPYC).", "r²SCAN single points at the full cutoff, on the fine mesh with a search for lower electronic states, and on the coarse mesh, in our DFT code, 12 runs (95 to 96 atoms): 29 to 43 s each on one H100.", "single points in PBEsol, RPBE, optB86b-vdW, in our DFT code, 4 runs (95 to 96 atoms): 11 to 42 s each on one H100.", "relaxations of a reference crystal or molecule in each functional, in our DFT code, 8 runs (1 to 12 atoms): 5 to 52 s each on 8 vCPUs (AMD EPYC).", "a search for forms and paths with the learned potential PET-OMat-S 1.0, which only proposes structures (95 atoms): 626 s on 8 vCPUs (AMD EPYC).", "a stretch of the search for the lowest path, which is many r²SCAN relaxations and elastic bands, in our DFT code (95 atoms): 265 s on one H100.", "a search for single sites' forms with the learned potential PET-OMat-S 1.0, which only proposes structures, 2 runs (95 to 96 atoms): 74 to 501 s each on 4 vCPUs (AMD EPYC, Intel Xeon).", "r²SCAN relaxations of one site, in our DFT code, 2 runs (95 to 96 atoms): 171 to 295 s each on 8 vCPUs (AMD EPYC)."]}